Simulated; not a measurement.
{"formula": "Bi2SeS2", "space_group": "Immm", "property": "orbital make-up of the electronic states", "method": {"name": "r²SCAN+rVV10, with Löwdin's projections of the states", "program": "our DFT code", "known_error": "In our tests on 61 crystals, our DFT code and VASP agreed within 0.05 eV on a centre and 1 point on a share nine times in ten, but another choice of orbitals often changes a share by 10 to 60% of itself, and typically moves a centre by 0.1 eV, or by 0.3 for an early metal's d and 0.7 for a metal's p."}, "notes": ["Our DFT code projects the states on free atoms' orbitals, made orthogonal by Löwdin's method, and our own script averages over energy, so counts and shares are approximate.", "A shell's centre is the mean energy of the middle 80% of its filled states, over all its element's atoms, and its marks are the means around their 10% and 90% points. Its count includes its share of the bonds, so a formally empty shell has one too.", "Energies are from the valence-band top, and states are counted down to −17 eV. A shell may have gaps between its marks, so its centre is a mean and needn't be a level. Weight in a distant band can pull a mark far out, and the centre too.", "The shares of the highest filled and the lowest empty state are means over any states that are degenerate with them. Those within 0.3 eV can differ, since a flatter band nearby can outweigh that state.", "The rest of the states lies in shells that aren't named, such as most elements' outer s, or in no orbital, as between the atoms.", "These states are calculated without spin–orbit coupling, which would split Bi 6p and Se 4p, and could mix or swap the make-up of the band edges.", "The remaining notes are on the crystal's structure and ground state.", "The ground state's two gaps alone don't show whether spin–orbit coupling has inverted the bands.", "Without spin–orbit coupling, the gap in r²SCAN+rVV10 of a compound of Pb, Bi or Po can be far wider than the real one, as it is in PbTe and Bi₂Te₃.", "With spin–orbit coupling a gap in r²SCAN+rVV10 is usually too narrow, unless the bands are inverted, so it needn't be nearer the real one than the gap without."], "structure": {"cell": {"a": 4.083, "b": 5.559, "c": 12.976}, "sites": [["Bi", "4i", 0, 0, 0.1607], ["Se", "2b", 0, 0.5, 0.5], ["S", "4j", 0.5, 0, 0.3082]], "relaxed_in": "r²SCAN+rVV10", "starting_structure": "a calculated one from the Alexandria database"}, "values": {"filled_shells": {"Bi 6s": {"electrons_per_atom": 2.0, "centre_eV": -10.23, "lower_mark_eV": -13.7, "upper_mark_eV": -3.2}, "Bi 6p": {"electrons_per_atom": 2.2, "centre_eV": null, "lower_mark_eV": null, "upper_mark_eV": -2.0}, "Se 4p": {"electrons_per_atom": 4.7, "centre_eV": -1.75, "lower_mark_eV": -4.9, "upper_mark_eV": -0.6}, "S 3p": {"electrons_per_atom": 4.7, "centre_eV": -2.5, "lower_mark_eV": -5.4, "upper_mark_eV": -0.7}}, "shares_within_0.3_eV_of_the_valence_band_top_percent": {"S 3p": 46, "Se 4p": 32, "Bi 6s": 17, "Bi 6p": 4, "the rest": 2}, "shares_within_0.3_eV_of_the_conduction_band_bottom_percent": {"Bi 6p": 75, "S 3p": 5, "Se 4p": 2, "Bi 6s": 1, "the rest": 18}, "shares_of_the_highest_filled_state_percent": {"S 3p": 47, "Se 4p": 27, "Bi 6s": 20, "Bi 6p": 3, "the rest": 2}, "shares_of_the_lowest_empty_state_percent": {"Bi 6p": 80, "the rest": 20}}, "ground_state": {"method": "r²SCAN+rVV10", "program": "our DFT code", "energy_above_hull_meV_per_atom": 81, "magnetic_order": "none"}, "notes_on_the_results": {"notes": ["Part of Bi 6p lies far down, among the s bands, which pull its lower mark down to −12.3 eV, and can pull its centre too, which comes out at −4.44 eV, so neither is given as a value.", "The remaining notes are on the crystal's structure and ground state.", "Another structure of this formula, one built by analogy with a form of Bi₂Te₂Se, in space group R-3m, lies 39 meV per atom below the crystal."]}, "run_times": {"this_property": ["Our DFT code, r²SCAN+rVV10 single point with density of states (5 atoms, 7×7×7 k-mesh, 14×14×14 k-mesh for the density of states): 21 s on 16 vCPUs (AMD EPYC)."]}}